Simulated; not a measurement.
{"series": "Ions by the loss of OMe from GeMe₄₋ₙ(OMe)ₙ, in the gas", "what_changes": "the number of Me ligands that OMe replaces, n", "about": "These values are gathered from the members' own records, and the series may have further members that aren't given here. A pair of members is compared in the methods that have both. The methods disagree on it if two put it in opposite orders, each by more than any stated margin, and it's otherwise too close to tell if one is within that margin. Signs are counted likewise. A percentage is null where the mean size is within the margin. Agreement between methods doesn't show that they're right.", "quantities": [{"quantity": "the threshold at 0 K of dissociative attachment, with the electron on what is lost, in eV", "methods_and_checks": ["A threshold is the least energy that an electron has to bring for the parts at rest, with no barrier or resonance calculated, and a negative one means that the step gives out energy. Single points in PySCF, in a triple-zeta basis with diffuse functions (quadruple zeta for CCSD(T)), on ωB97X-D3(BJ) structures, with a shared spin–orbit shift and, unless the value is vertical, zero-point energy. A member may never have been made. Each ion has the lowest form that any start reached. Other isomers weren't searched for, and may lie lower. Thresholds of attachment aren't checked against measurements."], "members": [{"member": "e⁻ + GeMe3(OMe) → GeMe3 + OCH3⁻", "ωB97M-V": 2.51, "PBE0-D3(BJ)": 2.42, "r²SCAN-D4": 2.36, "B2GP-PLYP-D3(BJ)": 2.55, "CCSD(T)": 2.6}, {"member": "e⁻ + GeMe2(OMe)2 → GeMe2(OMe) + OCH3⁻", "ωB97M-V": 2.54, "PBE0-D3(BJ)": 2.44, "r²SCAN-D4": 2.37, "B2GP-PLYP-D3(BJ)": 2.59, "CCSD(T)": 2.65}, {"member": "e⁻ + GeMe(OMe)3 → GeMe(OMe)2 + OCH3⁻", "ωB97M-V": 2.45, "PBE0-D3(BJ)": 2.34, "r²SCAN-D4": 2.26, "B2GP-PLYP-D3(BJ)": 2.51}, {"member": "e⁻ + Ge(OMe)4 → Ge(OMe)3 + OCH3⁻", "ωB97M-V": 2.34, "PBE0-D3(BJ)": 2.24, "r²SCAN-D4": 2.13, "B2GP-PLYP-D3(BJ)": 2.42, "CCSD(T)": 2.53}], "agreement": {"margin": 0.05, "all methods": {"on_each_member's_sign": {"agree": 4, "disagree": 0}, "on_each_pair's_order": {"agree": 4, "disagree": 0, "too_close_to_tell": 2}}, "PBE0-D3(BJ) against ωB97M-V": {"on_each_member's_sign": {"agree": 4, "disagree": 0}, "on_each_pair's_order": {"agree": 5, "disagree": 0, "too_close_to_tell": 1}, "mean_difference": -0.1, "mean_absolute_difference_as_percent_of_the_mean_size": 4.1, "mean_absolute_difference_in_changes_between_members_as_percent_of_their_mean_size": 9.1}, "r²SCAN-D4 against ωB97M-V": {"on_each_member's_sign": {"agree": 4, "disagree": 0}, "on_each_pair's_order": {"agree": 5, "disagree": 0, "too_close_to_tell": 1}, "mean_difference": -0.18, "mean_absolute_difference_as_percent_of_the_mean_size": 7.3, "mean_absolute_difference_in_changes_between_members_as_percent_of_their_mean_size": 30.3}, "B2GP-PLYP-D3(BJ) against ωB97M-V": {"on_each_member's_sign": {"agree": 4, "disagree": 0}, "on_each_pair's_order": {"agree": 4, "disagree": 0, "too_close_to_tell": 2}, "mean_difference": 0.0575, "mean_absolute_difference_as_percent_of_the_mean_size": 2.3, "mean_absolute_difference_in_changes_between_members_as_percent_of_their_mean_size": 19.7}, "CCSD(T) against ωB97M-V": {"on_each_member's_sign": {"agree": 3, "disagree": 0}, "on_each_pair's_order": {"agree": 2, "disagree": 0, "too_close_to_tell": 1}, "mean_difference": 0.13, "mean_absolute_difference_as_percent_of_the_mean_size": 5.3, "mean_absolute_difference_in_changes_between_members_as_percent_of_their_mean_size": 50.0}}}, {"quantity": "the threshold at 0 K of dissociative ionisation, in eV", "methods_and_checks": ["A threshold is the least energy that an electron has to bring for the parts at rest, with no barrier or resonance calculated, and a negative one means that the step gives out energy. Single points in PySCF, in a triple-zeta basis with diffuse functions (quadruple zeta for CCSD(T)), on ωB97X-D3(BJ) structures, with a shared spin–orbit shift and, unless the value is vertical, zero-point energy. A member may never have been made. Each ion has the lowest form that any start reached. Other isomers weren't searched for, and may lie lower. The check that follows covers only the members that are marked as within it. On 16 measured thresholds of dissociative ionisation (of halomethanes, three hydrides and three carbonyls), ωB97M-V is off by a mean of 0.25 eV (2.1%), which passes the limit of 3% that was set beforehand, as do its trends."], "members": [{"member": "e⁻ + GeMe3(OMe) → GeMe3⁺ + OCH3 + 2 e⁻", "ωB97M-V": 10.2, "PBE0-D3(BJ)": 10.06, "r²SCAN-D4": 10.11, "B2GP-PLYP-D3(BJ)": 10.31, "CCSD(T)": 10.46}, {"member": "e⁻ + GeMe2(OMe)2 → GeMe2(OMe)⁺ + OCH3 + 2 e⁻", "ωB97M-V": 10.29, "PBE0-D3(BJ)": 10.14, "r²SCAN-D4": 10.16, "B2GP-PLYP-D3(BJ)": 10.36, "CCSD(T)": 10.51}, {"member": "e⁻ + GeMe(OMe)3 → GeMe(OMe)2⁺ + OCH3 + 2 e⁻", "ωB97M-V": 10.49, "PBE0-D3(BJ)": 10.33, "r²SCAN-D4": 10.32, "B2GP-PLYP-D3(BJ)": 10.52}, {"member": "e⁻ + Ge(OMe)4 → Ge(OMe)3⁺ + OCH3 + 2 e⁻", "ωB97M-V": 10.89, "PBE0-D3(BJ)": 10.74, "r²SCAN-D4": 10.71, "B2GP-PLYP-D3(BJ)": 10.89, "CCSD(T)": 11.03}], "agreement": {"margin": 0.05, "all methods": {"on_each_member's_sign": {"agree": 4, "disagree": 0}, "on_each_pair's_order": {"agree": 5, "disagree": 0, "too_close_to_tell": 1}}, "PBE0-D3(BJ) against ωB97M-V": {"on_each_member's_sign": {"agree": 4, "disagree": 0}, "on_each_pair's_order": {"agree": 6, "disagree": 0}, "mean_difference": -0.15, "mean_absolute_difference_as_percent_of_the_mean_size": 1.4, "mean_absolute_difference_in_changes_between_members_as_percent_of_their_mean_size": 2.6}, "r²SCAN-D4 against ωB97M-V": {"on_each_member's_sign": {"agree": 4, "disagree": 0}, "on_each_pair's_order": {"agree": 5, "disagree": 0, "too_close_to_tell": 1}, "mean_difference": -0.142, "mean_absolute_difference_as_percent_of_the_mean_size": 1.4, "mean_absolute_difference_in_changes_between_members_as_percent_of_their_mean_size": 13.7}, "B2GP-PLYP-D3(BJ) against ωB97M-V": {"on_each_member's_sign": {"agree": 4, "disagree": 0}, "on_each_pair's_order": {"agree": 5, "disagree": 0, "too_close_to_tell": 1}, "mean_difference": 0.0525, "mean_absolute_difference_as_percent_of_the_mean_size": 0.5, "mean_absolute_difference_in_changes_between_members_as_percent_of_their_mean_size": 16.3}, "CCSD(T) against ωB97M-V": {"on_each_member's_sign": {"agree": 3, "disagree": 0}, "on_each_pair's_order": {"agree": 2, "disagree": 0, "too_close_to_tell": 1}, "mean_difference": 0.207, "mean_absolute_difference_as_percent_of_the_mean_size": 2.0, "mean_absolute_difference_in_changes_between_members_as_percent_of_their_mean_size": 17.4}}}, {"quantity": "the threshold at 0 K of dissociative attachment, with the electron on what remains, in eV", "methods_and_checks": ["A threshold is the least energy that an electron has to bring for the parts at rest, with no barrier or resonance calculated, and a negative one means that the step gives out energy. Single points in PySCF, in a triple-zeta basis with diffuse functions (quadruple zeta for CCSD(T)), on ωB97X-D3(BJ) structures, with a shared spin–orbit shift and, unless the value is vertical, zero-point energy. A member may never have been made. Each ion has the lowest form that any start reached. Other isomers weren't searched for, and may lie lower. Thresholds of attachment aren't checked against measurements."], "members": [{"member": "e⁻ + GeMe3(OMe) → GeMe3⁻ + OCH3", "ωB97M-V": 2.75, "PBE0-D3(BJ)": 2.69, "r²SCAN-D4": 2.62, "B2GP-PLYP-D3(BJ)": 2.89, "CCSD(T)": 2.88}, {"member": "e⁻ + GeMe2(OMe)2 → GeMe2(OMe)⁻ + OCH3", "ωB97M-V": 2.44, "PBE0-D3(BJ)": 2.38, "r²SCAN-D4": 2.32, "B2GP-PLYP-D3(BJ)": 2.61, "CCSD(T)": 2.62}, {"member": "e⁻ + GeMe(OMe)3 → GeMe(OMe)2⁻ + OCH3", "ωB97M-V": 1.87, "PBE0-D3(BJ)": 1.83, "r²SCAN-D4": 1.76, "B2GP-PLYP-D3(BJ)": 2.07}, {"member": "e⁻ + Ge(OMe)4 → Ge(OMe)3⁻ + OCH3", "ωB97M-V": 1.19, "PBE0-D3(BJ)": 1.18, "r²SCAN-D4": 1.11, "B2GP-PLYP-D3(BJ)": 1.44, "CCSD(T)": 1.5}], "agreement": {"margin": 0.05, "all methods": {"on_each_member's_sign": {"agree": 4, "disagree": 0}, "on_each_pair's_order": {"agree": 6, "disagree": 0}}, "PBE0-D3(BJ) against ωB97M-V": {"on_each_member's_sign": {"agree": 4, "disagree": 0}, "on_each_pair's_order": {"agree": 6, "disagree": 0}, "mean_difference": -0.0425, "mean_absolute_difference_as_percent_of_the_mean_size": 2.1, "mean_absolute_difference_in_changes_between_members_as_percent_of_their_mean_size": 3.2}, "r²SCAN-D4 against ωB97M-V": {"on_each_member's_sign": {"agree": 4, "disagree": 0}, "on_each_pair's_order": {"agree": 6, "disagree": 0}, "mean_difference": -0.11, "mean_absolute_difference_as_percent_of_the_mean_size": 5.3, "mean_absolute_difference_in_changes_between_members_as_percent_of_their_mean_size": 3.0}, "B2GP-PLYP-D3(BJ) against ωB97M-V": {"on_each_member's_sign": {"agree": 4, "disagree": 0}, "on_each_pair's_order": {"agree": 6, "disagree": 0}, "mean_difference": 0.19, "mean_absolute_difference_as_percent_of_the_mean_size": 9.2, "mean_absolute_difference_in_changes_between_members_as_percent_of_their_mean_size": 6.9}, "CCSD(T) against ωB97M-V": {"on_each_member's_sign": {"agree": 3, "disagree": 0}, "on_each_pair's_order": {"agree": 3, "disagree": 0}, "mean_difference": 0.207, "mean_absolute_difference_as_percent_of_the_mean_size": 9.7, "mean_absolute_difference_in_changes_between_members_as_percent_of_their_mean_size": 11.5}}}]}